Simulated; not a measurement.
{"formula": "LaMgFeSnO6", "space_group": "Pc", "property": "effective masses", "method": {"name": "r²SCAN+U without spin–orbit coupling or phonons, as the bare bands' conductivity masses, averaged over each edge's carriers at 300 K", "program": "The DFT code and BoltzTraP2 26.3.1"}, "notes": ["A carrier's mass is the harmonic mean over directions.", "The distance to the next band is the least at one k-point, among the states within 0.1 eV of the edge.", "The moments are held in their order, which a real crystal may have lost at 300 K. Another order, even of nearly the same energy, can halve or double a heavy mass.", "Values are capped at 50 mₑ. A heavier mass is only rough, and the interpolation's noise can make it far too light.", "These masses can depend strongly on the U, and with the same U two codes differed by a quarter in one of our tests. Real carriers in such a crystal may hop as small polarons, which are left out.", "The remaining notes are on the crystal's structure and ground state.", "In our tests on oxides, the gap in r²SCAN with a U missed measured ones by 0.5 eV on average, and was about as often too wide as too narrow.", "r²SCAN+U can choose the wrong magnetic order, or give one to a crystal that really has none."], "caution": "Some of these results are doubtful; see the notes after them.", "structure": {"cell": {"a": 5.405, "b": 5.596, "c": 9.48, "beta": 124.35}, "sites": [["Mg", "2a", 0, 0.1913, 0], ["La", "2a", 0.4612, 0.2876, 0.501], ["Fe", "2a", 0.2233, 0.2485, 0.7524], ["Sn", "2a", 0.7206, 0.2502, 0.2487], ["O", "2a", 0.0637, 0.0188, 0.3159], ["O", "2a", 0.3434, 0.4438, 0.1882], ["O", "2a", 0.4347, 0.0279, 0.6902], ["O", "2a", 0.6148, 0.2788, 1.001], ["O", "2a", 0.8828, 0.1944, 0.5035], ["O", "2a", 0.9737, 0.442, 0.8148]], "relaxed_in": "r²SCAN+U (U = 2.5 eV on Fe)", "starting_structure": "a guess, made by putting other elements into a known structure and scaling its cell"}, "values": {"electron_mass_mₑ": 46, "electron_masses_by_direction_mₑ": {"at 21° from the normal to the bc plane": 20, "along b": "over 50", "at 2° from [10−1]": "over 50"}, "electron_density_of_states_mass_mₑ": 21, "effective_density_of_conduction_states_at_300_K_per_cm3": 2.4e+21, "distance_to_the_next_conduction_band_of_its_spin_eV": 0.0, "hole_mass_mₑ": 3.9, "hole_masses_by_direction_mₑ": {"at 11° from a": 2.7, "along b": 3.0, "at 11° from the normal to the ab plane": 14}, "hole_density_of_states_mass_mₑ": 3.8, "effective_density_of_valence_states_at_300_K_per_cm3": 1.8e+20, "distance_to_the_next_valence_band_of_its_spin_eV": 0.0}, "ground_state": {"method": "r²SCAN+U", "program": "dft", "energy_above_hull_meV_per_atom": 133, "magnetic_order": "antiferromagnetic"}, "notes_on_the_results": {"notes": ["Electrons: 20.3 mₑ at 21° from the normal to the bc plane, 120 along b and 130 at 2° from [10−1], with a harmonic mean of 45.9. Their density-of-states mass, with all bands and valleys, is 21.1 mₑ. At the edge's own wavevector, the next band of its spin lies 0.04 eV higher. Among the states within 0.1 eV of the edge, that vertical distance falls to zero.", "The magnetic cell is twice as large as the crystal's primitive cell. That folds the bands, so the next band can be the same one, brought from another wavevector."], "on_the_method": {"known_error": "We have no test on magnets or on bands as narrow as its electrons' and holes', whose masses depend strongly on the functional and the U, and whose real carriers often hop as small polarons."}}, "run_times": {"this_property": ["r²SCAN+U single point with band energies, 7 runs (40 atoms, 96 k-points, spin-polarised): from 1.7 min (bands at 44 k-points) to 8.1 min (bands at 282 k-points) on 16 vCPUs (AMD EPYC), summing to 31 min.", "BoltzTraP2, band interpolation and Boltzmann transport (40 atoms, 20 bands, 372 irreducible k-points): 7 s on 4 vCPUs (Intel Xeon).", "Together these used 8.2 vCPU-hours."]}}